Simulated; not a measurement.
{"material": "Na(110) on Ta-ended TaN(10−11) (tungsten carbide structure)", "family": "metal films on conducting carbides and nitrides", "design": {"metal": "Na(110)", "substrate": "theta-TaN(10-11):Ta"}, "interface": "Na(110) on Ta-ended TaN(10−11) (tungsten carbide structure)", "metal_structure": "bcc", "model": "A clean film on a clean face, at 0 K. It is strained to a common cell with at least six of its atoms to a layer, and never to a smaller one or a multiple of that, even where the two lattices match, so it usually meets the face at many different sites. The work of adhesion is the work to part them, or twice the metal's surface energy if that is less. The contact angle follows from it by the Young–Dupré equation.", "method": "r²SCAN+rVV10 with PAW at 450 eV, in the DFT code. The learned potential PET-MAD searched for the face's reconstruction and the film's placing, and DFT relaxed the lowest that it found, with the ceramic's lower half held and the film's outer layers rigid. There is no dipole correction. Each material's crystal and surface energy, and an insulator's band edges, were calculated once beforehand, and aren't among this design's timed runs.", "check_against_measurements": {"summary": "The work of adhesion was compared with published wetting, mostly read at second hand (Samsonov 1980, Xiao 1996, Nicholas 1998, Frage 2002, and others). Nearly all is of liquid drops, whose works were divided by 0.78, the median ratio of the liquids' measured tensions to the calculated surface energies. Only six pairs on these crystals were scored, too few for a verdict. Changes between Ag, Cu, Co and Ni on TiN were 0.89 J/m² off, against 1.68 for predicting none. The one change of substrate was 2.7 J/m² off, against a single doubtful angle for Co on ZrN, so the least change is supported only for a change of metal. On TiN and TiC, Ag, Cu, Co and Sn came out 0.5 to 1.2 J/m² too high. Pairs that reacted in the laboratory or were disputed were left out, though some are allowed here, such as Co on TiC. The angle was not scored, and the height is unchecked. Those six are all on the rock salt structure. Two that were found later, Cu on Mo₂C and Ag on Ti₂SnC, were missed by 0.1 and 0.2 J/m². The second was calculated to wet fully, so its value is just twice silver's surface energy. The other structures are unchecked, as are films of Sb, Bi and compounds.", "properties": {"work of adhesion": {"bar": "missed, with an error in a change of 1.30 J/m² where at most 0.45 was allowed, on 4 independent changes where 8 were needed", "least_change_taken_as_resolved": "1.5 J/m²"}}}, "warnings": ["This face's ending names its highest atoms, or an ionic crystal's highest cation, which needn't make up its whole outer plane."], "work_of_adhesion_J_per_m2": 0.53, "work_to_part_J_per_m2": 1.37, "work_to_part_before_sides_relax_J_per_m2": 1.43, "work_to_part_by_PET_MAD_J_per_m2": 0.98, "given_back_as_sides_relax_J_per_m2": {"film": 0.05, "ceramic": 0.01}, "contact_angle_degrees": 0, "metal_surface_energy_J_per_m2": 0.26, "ceramic_surface_energy_mean_of_both_faces_J_per_m2": 3.71, "first_layer_above_highest_ceramic_atom_angstrom": 2.79, "first_layer_to_nearest_ceramic_atom": {"Na–N": {"least_angstrom": 2.87, "mean_angstrom": 3.42, "film_atoms": 7, "film_atoms_near_the_least": 4, "near_means_within_angstrom": 0.35}, "Na–Ta": {"least_angstrom": 3.1, "mean_angstrom": 3.23, "film_atoms": 7, "film_atoms_near_the_least": 7, "near_means_within_angstrom": 0.35}}, "in_the_top_angstrom_of_a_cell_of_the_bare_face": "1 Ta and 1 N", "area_angstrom2": 90.0, "film_principal_strains": [0.0421, -0.0156], "angle_as_laid_between_film_shortest_in_plane_bond_and_face_shortest_repeat_degrees": 36.8, "k_mesh": [5, 2, 1], "crystals": ["TaN is indexed in P-6m2, with a = 2.930 Å, c = 2.880 Å, as DFT relaxed it. It started from the Crystallography Open Database's entry 1538016, which PET-MAD relaxed first."], "structure_relaxed_by_PET_MAD": {"cell_angstrom": [[-2.089, -5.474, 0.0], [15.389, -2.737, 0.0], [0.0, 0.0, 30.604]], "elements": ["N", "N", "N", "N", "N", "N", "N", "N", "Ta", "Ta", "Ta", "Ta", "Ta", "Ta", "Ta", "Ta", "N", "N", "N", "N", "N", "N", "N", "N", "Ta", "Ta", "Ta", "Ta", "Ta", "Ta", "Ta", "Ta", "N", "N", "N", "N", "N", "N", "N", "N", "Ta", "Ta", "Ta", "Ta", "Ta", "Ta", "Ta", "Ta", "N", "N", "N", "N", "N", "N", "N", "N", "Ta", "Ta", "Ta", "Ta", "Ta", "Ta", "Ta", "Ta", "N", "N", "N", "N", "N", "N", "N", "N", "Ta", "Ta", "Ta", "Ta", "Ta", "Ta", "Ta", "Ta", "Na", "Na", "Na", "Na", "Na", "Na", "Na", "Na", "Na", "Na", "Na", "Na", "Na", "Na", "Na", "Na", "Na", "Na", "Na", "Na", "Na", "Na", "Na", "Na", "Na", "Na", "Na", "Na"], "positions_angstrom": [[8.132, -3.107, 5.5], [4.024, -3.107, 5.5], [-0.085, -3.107, 5.5], [7.087, -5.844, 5.5], [2.979, -5.844, 5.5], [0.96, -0.37, 5.5], [12.24, -3.107, 5.5], [11.195, -5.844, 5.5], [10.368, -3.96, 5.764], [6.26, -3.96, 5.764], [2.152, -3.96, 5.764], [9.324, -6.698, 5.764], [5.216, -6.698, 5.764], [3.196, -1.223, 5.764], [14.477, -3.96, 5.764], [13.432, -6.698, 5.764], [9.293, -5.117, 7.324], [5.184, -5.117, 7.324], [1.076, -5.117, 7.324], [10.338, -2.38, 7.324], [6.229, -2.38, 7.324], [2.121, -2.38, 7.324], [13.401, -5.117, 7.324], [12.356, -7.854, 7.324], [8.277, -3.16, 7.636], [4.169, -3.16, 7.636], [0.06, -3.16, 7.636], [7.232, -5.898, 7.636], [3.124, -5.898, 7.636], [1.105, -0.423, 7.636], [12.385, -3.16, 7.636], [11.341, -5.898, 7.636], [7.278, -4.346, 9.235], [3.169, -4.346, 9.235], [-0.939, -4.346, 9.235], [8.322, -1.608, 9.235], [4.214, -1.608, 9.235], [0.106, -1.608, 9.235], [11.386, -4.346, 9.235], [10.341, -7.083, 9.235], [9.339, -5.133, 9.549], [5.23, -5.132, 9.548], [1.124, -5.131, 9.545], [10.384, -2.396, 9.548], [6.278, -2.396, 9.546], [2.168, -2.396, 9.545], [13.446, -5.131, 9.545], [12.401, -7.868, 9.545], [9.383, -3.588, 11.155], [5.277, -3.582, 11.147], [1.167, -3.582, 11.15], [8.338, -6.325, 11.15], [4.233, -6.318, 11.149], [2.215, -0.847, 11.147], [13.492, -3.58, 11.148], [12.448, -6.317, 11.146], [7.317, -4.369, 11.472], [3.212, -4.361, 11.474], [-0.899, -4.367, 11.464], [8.362, -1.632, 11.471], [4.266, -1.626, 11.459], [0.148, -1.62, 11.465], [11.431, -4.363, 11.471], [10.387, -7.1, 11.47], [7.413, -2.837, 12.982], [3.314, -2.831, 12.993], [-0.802, -2.828, 12.984], [6.37, -5.574, 13.001], [2.266, -5.566, 12.985], [0.248, -0.092, 12.986], [11.532, -2.833, 12.988], [10.487, -5.575, 12.997], [9.412, -3.618, 13.342], [5.311, -3.576, 13.334], [1.153, -3.584, 13.317], [8.371, -6.355, 13.325], [4.27, -6.323, 13.341], [2.287, -0.877, 13.308], [13.537, -3.584, 13.341], [12.498, -6.325, 13.334], [6.651, -5.26, 15.79], [7.418, -8.558, 16.506], [10.402, -6.71, 15.811], [11.151, -10.276, 16.413], [14.02, -8.212, 15.787], [16.29, -12.168, 15.78], [3.53, -7.344, 16.401], [4.47, -4.462, 19.165], [5.421, -7.93, 19.408], [8.519, -5.943, 19.135], [9.476, -9.476, 19.41], [12.551, -7.55, 19.174], [13.679, -11.105, 19.047], [16.642, -9.102, 19.125], [6.476, -5.188, 22.127], [7.48, -8.708, 22.127], [10.574, -6.753, 22.127], [11.579, -10.272, 22.127], [14.672, -8.317, 22.127], [15.677, -11.836, 22.127], [3.382, -7.144, 22.127], [4.427, -4.406, 25.104], [5.431, -7.926, 25.104], [8.525, -5.97, 25.104], [9.53, -9.49, 25.104], [12.623, -7.535, 25.104], [13.628, -11.054, 25.104], [16.722, -9.099, 25.104]]}, "structure_relaxed_by_DFT": {"cell_angstrom": [[-2.089, -5.474, 0.0], [15.389, -2.737, 0.0], [0.0, 0.0, 30.604]], "elements": ["N", "N", "N", "N", "N", "N", "N", "N", "Ta", "Ta", "Ta", "Ta", "Ta", "Ta", "Ta", "Ta", "N", "N", "N", "N", "N", "N", "N", "N", "Ta", "Ta", "Ta", "Ta", "Ta", "Ta", "Ta", "Ta", "N", "N", "N", "N", "N", "N", "N", "N", "Ta", "Ta", "Ta", "Ta", "Ta", "Ta", "Ta", "Ta", "N", "N", "N", "N", "N", "N", "N", "N", "Ta", "Ta", "Ta", "Ta", "Ta", "Ta", "Ta", "Ta", "N", "N", "N", "N", "N", "N", "N", "N", "Ta", "Ta", "Ta", "Ta", "Ta", "Ta", "Ta", "Ta", "Na", "Na", "Na", "Na", "Na", "Na", "Na", "Na", "Na", "Na", "Na", "Na", "Na", "Na", "Na", "Na", "Na", "Na", "Na", "Na", "Na", "Na", "Na", "Na", "Na", "Na", "Na", "Na"], "positions_angstrom": [[8.132, -3.107, 5.5], [4.024, -3.107, 5.5], [-0.085, -3.107, 5.5], [7.087, -5.844, 5.5], [2.979, -5.844, 5.5], [0.96, -0.37, 5.5], [12.24, -3.107, 5.5], [11.195, -5.844, 5.5], [10.368, -3.96, 5.764], [6.26, -3.96, 5.764], [2.152, -3.96, 5.764], [9.324, -6.698, 5.764], [5.216, -6.698, 5.764], [3.196, -1.223, 5.764], [14.477, -3.96, 5.764], [13.432, -6.698, 5.764], [9.293, -5.117, 7.324], [5.184, -5.117, 7.324], [1.076, -5.117, 7.324], [10.338, -2.38, 7.324], [6.229, -2.38, 7.324], [2.121, -2.38, 7.324], [13.401, -5.117, 7.324], [12.356, -7.854, 7.324], [8.277, -3.16, 7.636], [4.169, -3.16, 7.636], [0.06, -3.16, 7.636], [7.232, -5.898, 7.636], [3.124, -5.898, 7.636], [1.105, -0.423, 7.636], [12.385, -3.16, 7.636], [11.341, -5.898, 7.636], [7.278, -4.346, 9.235], [3.169, -4.346, 9.235], [-0.939, -4.346, 9.235], [8.322, -1.608, 9.235], [4.214, -1.608, 9.235], [0.106, -1.608, 9.235], [11.386, -4.346, 9.235], [10.341, -7.083, 9.235], [9.334, -5.131, 9.549], [5.226, -5.131, 9.55], [1.118, -5.132, 9.547], [10.379, -2.394, 9.549], [6.272, -2.394, 9.547], [2.163, -2.394, 9.548], [13.442, -5.131, 9.547], [12.397, -7.868, 9.547], [9.38, -3.582, 11.158], [5.273, -3.581, 11.152], [1.163, -3.581, 11.151], [8.338, -6.32, 11.151], [4.229, -6.315, 11.155], [2.21, -0.846, 11.151], [13.49, -3.581, 11.153], [12.446, -6.318, 11.151], [7.318, -4.361, 11.464], [3.208, -4.36, 11.465], [-0.9, -4.366, 11.456], [8.362, -1.625, 11.465], [4.258, -1.624, 11.459], [0.147, -1.621, 11.46], [11.428, -4.364, 11.466], [10.385, -7.1, 11.461], [7.395, -2.823, 12.963], [3.29, -2.828, 12.981], [-0.822, -2.824, 12.958], [6.358, -5.56, 12.996], [2.24, -5.556, 12.968], [0.234, -0.089, 12.983], [11.51, -2.822, 12.97], [10.464, -5.571, 12.983], [9.411, -3.601, 13.348], [5.306, -3.57, 13.345], [1.151, -3.594, 13.333], [8.368, -6.345, 13.336], [4.259, -6.326, 13.349], [2.268, -0.871, 13.335], [13.523, -3.585, 13.348], [12.491, -6.326, 13.347], [6.595, -5.302, 15.842], [7.37, -8.617, 16.525], [10.416, -6.69, 15.91], [11.27, -10.296, 16.41], [14.088, -8.223, 15.918], [16.245, -11.95, 15.918], [3.495, -7.233, 16.417], [4.489, -4.454, 19.181], [5.404, -7.932, 19.406], [8.49, -5.962, 19.15], [9.476, -9.483, 19.376], [12.52, -7.528, 19.196], [13.669, -11.098, 19.019], [16.652, -9.098, 19.116], [6.464, -5.187, 22.167], [7.469, -8.706, 22.167], [10.563, -6.751, 22.167], [11.567, -10.27, 22.167], [14.661, -8.315, 22.167], [15.665, -11.834, 22.167], [3.37, -7.142, 22.167], [4.415, -4.405, 25.143], [5.42, -7.924, 25.143], [8.513, -5.969, 25.143], [9.518, -9.488, 25.143], [12.612, -7.533, 25.143], [13.616, -11.052, 25.143], [16.71, -9.097, 25.143]]}, "work_of_adhesion_is_capped": "The calculated work to part is larger than the metal's own work of cohesion, so the work of adhesion is the latter. The work to part is the interface's, and a margin of under about 0.1 J/m² doesn't settle which would break first.", "run_times": ["search of a film's placings with PET-MAD (108 atoms): 107 s on 16 vCPUs (AMD EPYC).", "r²SCAN+rVV10 relaxation of a slab, 5 runs (28 to 108 atoms): 27 to 221 s each on 16 vCPUs (AMD EPYC)."]}